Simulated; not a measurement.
{"material": "amorphous SiO₂/largely crystalline HfO₂ with an oxide layer of 75% Nb and 25% Dy", "family": "dipole layers between amorphous silica and largely crystalline hafnia", "design": {"dopant": "Dy", "codopant": "Nb", "share": 75}, "added_cations_1e14_per_cm2": {"Dy": 1.81, "Nb": 5.44}, "method": "Learned potentials made this structure. NEP89 quenched the two films, and PET-MAD relaxed them, and then, with every mass set to 25 u, melted the middle of the stack at 5000 K, held it at 3200 K for 4.5 ps, cooled it to 1400 K in 9 ps and then to 100 K, and relaxed it. r²SCAN in our DFT code at 500 eV (PAW, Γ point, dipole correction) then relaxed it for up to 12 steps, towards 0.12 eV/Å. Atoms tagged 0 stayed where the potentials put them, and those tagged 2 moved as one body. The undoped stacks' and crystalline oxides' values were calculated beforehand in our DFT code, with the same PAW files. A threshold shift is the vacuum step of a blank, which is the same stack with a layer of HfO₂, less this stack's. The learned potential is poor for open 4f shells, so it melted Y in place of Dy, and only the DFT relaxation tells the two apart. There Dy is trivalent, with its 4f electrons held in the core, so their levels are left out of the gap.", "check_against_measurements": "This method missed its check: for six elements, differences between mean shifts were 0.32 V off, where 0.25 was allowed and predicting no change gives 0.44. That supports a large change's direction, and not its size. The other quantities are unchecked. Measured with Dy alone, in other stacks: about −0.25 V from a 1 nm cap, of which an unknown share reached the interface (Van Elshocht et al., Journal of Vacuum Science and Technology B 27, 209, 2009). No measured shift was compared for Nb.", "limits": "There is no silicon channel, gate metal or fixed charge, and the layer was put at the interface by hand. The potentials have no explicit long-range electrostatics. PET-MAD's energies favour large dipoles more than r²SCAN's do, so it probably exaggerates differences between layers. The slab's free faces can set its gap. The melt's height is fixed by an assumed volume for each oxide, which the added thickness mostly repeats.", "note": "This is one small glass. Its step scatters from glass to glass by 0.6 to 1.2 V, depending on the layer, so only the mean of many is a prediction. A state's shares are as our DFT code divides it among the atoms, and another division would give other shares.", "caution": "Some of these results are doubtful; see the notes after them.", "zero_of_the_shifts": "The blank only adds HfO₂ to HfO₂, which should shift nothing, yet its vacuum step lies 0.26 ± 0.05 V from that of the stack with no layer, for an unknown cause. So the zero of these shifts is unsure by about that much, and those from the blank were mostly more negative than the measured ones. This layer's mean shift is negative from the blank and positive from the stack with no layer, so the calculation doesn't show which way it moves a threshold.", "threshold_shift_of_all_cells_V": {"mean": -0.151, "standard_error": 0.07, "cells": 128, "mean_from_the_stack_with_no_layer": 0.113}, "r2SCAN": {"vacuum_step_hafnia_less_silica_eV": -1.602, "slab_gap_eV": 3.079, "highest_filled_state_shares": {"Si": 0.03, "O": 0.96, "Hf": 0.0, "Nb": 0.0, "Dy": 0.01}, "lowest_empty_state_shares": {"Si": 0.0, "O": 0.33, "Hf": 0.09, "Nb": 0.58, "Dy": 0.0}, "threshold_shift_V": 0.184, "largest_force_left_eV_per_angstrom": 0.078, "dopants": {"Dy": {"effective_coordination_number": 4.66, "oxygen_bond_angstrom": 2.211, "share_of_its_oxygens_on_Si": 0.27, "share_of_its_oxygens_on_Hf": 0.18}, "Nb": {"effective_coordination_number": 4.11, "oxygen_bond_angstrom": 1.875, "share_of_its_oxygens_on_Si": 0.15, "share_of_its_oxygens_on_Hf": 0.58}}, "Si_O_Si_bridges": 45, "oxygens_on_one_Si": 6, "O_O_bonds": 0}, "structure_from_the_learned_potentials": {"cell_angstrom": [10.5, 10.5, 30.0], "elements": "Si O O Si Si Si Si O O Si Si O Si O O O O O O Si O O Si O O O O Si O Si O Si O O O O O O Si O O O Si O Si O Si Si O Si O Si Si O O Si O O O O O O O Si O Si O O O O O O O O O Hf Hf Hf O O O Hf O Hf O Hf O Hf Hf Hf O O O Hf O O Hf Hf O O Hf Hf O O O Hf O O Hf O O Hf O O O O O Hf Hf O O Hf O O Hf O O Hf Hf O O O O O O O O O O O Hf O O O O O Nb O Nb O O O O Nb O O O O O Dy O O O Nb O O O Nb Dy Nb", "tags": "00011000001101010111011001100101111101110100111110001101111001001010101012121222221222212211211211212121112211121121212211221222211121121121112211111111111111111111111111", "positions_angstrom": [[0.76, 0.581, 6.072], [4.452, 4.374, 8.238], [8.65, 3.185, 6.961], [4.331, 3.858, 12.098], [9.105, 3.289, 10.341], [4.683, 7.5, 6.772], [5.706, 1.906, 6.165], [0.191, 9.733, 6.779], [2.17, 0.05, 5.42], [8.631, 1.666, 6.372], [7.569, 7.447, 10.911], [3.835, 8.11, 10.585], [9.533, 9.768, 7.921], [3.645, 7.912, 15.799], [4.379, 6.017, 6.159], [8.457, 4.019, 11.639], [1.183, 1.844, 6.997], [4.302, 10.239, 12.055], [7.541, 6.34, 12.081], [0.729, 2.088, 12.149], [5.341, 3.475, 5.9], [6.073, 0.178, 9.653], [7.262, 4.787, 12.398], [3.704, 10.429, 7.675], [3.813, 7.754, 8.127], [6.344, 8.455, 11.431], [9.142, 7.844, 10.654], [9.352, 4.511, 7.565], [2.787, 3.875, 6.261], [0.022, 8.721, 10.399], [4.206, 8.718, 5.781], [2.254, 4.037, 14.12], [10.186, 9.917, 9.357], [3.625, 4.646, 13.375], [2.53, 3.105, 15.381], [6.447, 1.536, 11.962], [7.197, 1.58, 5.622], [8.352, 10.462, 11.334], [3.179, 4.419, 9.278], [4.237, 5.399, 16.366], [8.646, 0.603, 7.615], [3.475, 3.96, 10.774], [1.56, 3.396, 7.209], [2.054, 3.38, 8.754], [2.868, 7.495, 9.447], [0.254, 9.45, 11.809], [9.489, 10.26, 12.503], [4.766, 8.67, 11.769], [1.363, 8.089, 9.679], [7.62, 7.162, 7.92], [9.89, 1.242, 5.379], [4.726, 0.668, 8.705], [7.19, 0.946, 10.687], [1.988, 1.15, 11.742], [8.622, 8.436, 7.917], [3.563, 1.075, 11.484], [7.108, 6.886, 9.443], [3.788, 1.262, 9.896], [5.781, 4.42, 11.79], [9.582, 4.357, 9.161], [0.354, 4.46, 6.93], [9.033, 9.485, 13.813], [4.675, 0.869, 5.445], [4.265, 4.461, 6.614], [0.015, 2.655, 10.828], [3.661, 10.243, 6.05], [2.616, 5.909, 9.397], [8.454, 5.859, 7.336], [4.234, 7.901, 13.124], [5.608, 1.663, 7.782], [8.025, 2.15, 9.891], [6.298, 7.531, 7.033], [1.939, 3.743, 19.778], [6.581, 1.58, 24.619], [7.486, 2.154, 17.538], [5.143, 1.579, 23.093], [6.397, 1.374, 19.012], [10.398, 5.075, 23.089], [6.255, 10.328, 22.806], [9.026, 5.074, 24.557], [3.729, 6.835, 22.614], [10.393, 1.579, 23.09], [9.303, 6.987, 15.834], [5.14, 8.581, 23.099], [3.727, 10.332, 22.611], [7.728, 10.328, 24.191], [8.987, 3.319, 22.606], [3.503, 6.944, 20.494], [7.731, 6.827, 24.191], [7.731, 3.324, 24.189], [10.467, 10.34, 18.976], [1.512, 5.165, 17.327], [3.77, 8.584, 24.571], [10.478, 5.335, 16.007], [4.622, 2.698, 18.497], [8.981, 6.829, 22.606], [3.74, 10.348, 20.548], [8.827, 10.461, 20.462], [1.329, 8.58, 24.618], [10.054, 5.413, 20.641], [2.478, 6.829, 24.195], [0.886, 1.625, 19.318], [6.264, 3.328, 22.798], [10.292, 1.372, 20.993], [2.402, 8.895, 20.227], [3.788, 3.188, 20.391], [1.014, 3.327, 22.798], [6.586, 5.075, 24.619], [0.74, 8.484, 19.093], [10.163, 1.197, 12.967], [9.381, 7.705, 18.703], [2.48, 3.327, 24.192], [10.237, 3.088, 18.648], [10.168, 8.519, 20.968], [1.007, 6.829, 22.805], [4.891, 8.501, 20.944], [1.005, 10.33, 22.805], [8.687, 7.102, 20.568], [2.476, 10.33, 24.195], [9.022, 8.579, 24.561], [1.817, 6.517, 19.433], [6.189, 8.604, 19.214], [3.771, 1.58, 24.567], [3.736, 3.326, 22.61], [8.018, 6.662, 17.44], [6.256, 6.83, 22.807], [1.334, 5.076, 24.618], [10.392, 8.58, 23.091], [5.147, 5.076, 23.094], [6.079, 6.676, 14.7], [2.189, 1.565, 17.698], [7.542, 8.741, 20.811], [8.977, 10.33, 22.604], [4.398, 5.104, 20.791], [5.021, 1.606, 20.921], [6.582, 8.578, 24.621], [2.541, 1.418, 20.461], [7.121, 6.671, 19.313], [1.329, 1.582, 24.62], [7.635, 1.518, 20.478], [2.955, 6.707, 17.303], [7.479, 10.133, 18.77], [3.775, 5.078, 24.563], [9.021, 1.574, 24.564], [1.282, 3.333, 13.058], [9.857, 0.568, 16.344], [5.833, 4.813, 15.478], [4.956, 10.282, 18.956], [3.639, 2.214, 16.74], [1.342, 8.056, 17.231], [5.985, 9.636, 14.445], [7.041, 5.018, 16.83], [7.747, 1.633, 14.764], [0.463, 4.764, 19.1], [5.226, 3.043, 15.414], [1.734, 6.764, 12.102], [4.302, 0.748, 16.023], [4.32, 7.292, 18.685], [9.539, 5.33, 17.833], [5.793, 1.259, 13.982], [6.532, 8.134, 17.082], [1.371, 8.445, 14.282], [1.603, 5.497, 14.623], [2.45, 7.178, 13.6], [9.747, 3.611, 15.604], [4.12, 2.277, 12.524], [7.094, 4.443, 13.966], [8.776, 2.028, 16.163], [10.208, 9.068, 15.495], [5.466, 8.228, 15.415]]}, "structure_after_r2SCAN": {"cell_angstrom": [10.5, 10.5, 30.0], "elements": "Si O O Si Si Si Si O O Si Si O Si O O O O O O Si O O Si O O O O Si O Si O Si O O O O O O Si O O O Si O Si O Si Si O Si O Si Si O O Si O O O O O O O Si O Si O O O O O O O O O Hf Hf Hf O O O Hf O Hf O Hf O Hf Hf Hf O O O Hf O O Hf Hf O O Hf Hf O O O Hf O O Hf O O Hf O O O O O Hf Hf O O Hf O O Hf O O Hf Hf O O O O O O O O O O O Hf O O O O O Nb O Nb O O O O Nb O O O O O Dy O O O Nb O O O Nb Dy Nb", "tags": "00011000001101010111011001100101111101110100111110001101111001001010101012121222221222212211211211212121112211121121212211221222211121121121112211111111111111111111111111", "positions_angstrom": [[0.76, 0.581, 6.072], [4.452, 4.374, 8.238], [8.65, 3.185, 6.961], [4.426, 3.771, 12.038], [9.188, 3.236, 10.315], [4.683, 7.5, 6.772], [5.706, 1.906, 6.165], [0.191, 9.733, 6.779], [2.17, 0.05, 5.42], [8.631, 1.666, 6.372], [7.625, 7.391, 10.898], [3.895, 8.089, 10.581], [9.533, 9.768, 7.921], [3.813, 7.782, 15.766], [4.379, 6.017, 6.159], [8.546, 3.945, 11.622], [1.183, 1.844, 6.997], [4.395, 10.181, 12.066], [7.588, 6.259, 12.045], [0.805, 2.031, 12.12], [5.341, 3.475, 5.9], [6.1, 0.169, 9.636], [7.314, 4.696, 12.319], [3.704, 10.429, 7.675], [3.813, 7.754, 8.127], [6.424, 8.416, 11.416], [9.198, 7.778, 10.638], [9.352, 4.511, 7.565], [2.787, 3.875, 6.261], [0.056, 8.69, 10.378], [4.206, 8.718, 5.781], [2.407, 3.913, 14.088], [10.198, 9.894, 9.353], [3.781, 4.54, 13.36], [2.693, 2.937, 15.313], [6.531, 1.532, 11.926], [7.197, 1.58, 5.622], [8.386, 10.407, 11.333], [3.188, 4.404, 9.283], [4.352, 5.246, 16.285], [8.646, 0.603, 7.615], [3.505, 3.905, 10.764], [1.56, 3.396, 7.209], [2.054, 3.38, 8.754], [2.905, 7.478, 9.459], [0.296, 9.405, 11.79], [9.54, 10.219, 12.489], [4.851, 8.612, 11.76], [1.403, 8.075, 9.676], [7.62, 7.162, 7.92], [9.89, 1.242, 5.379], [4.726, 0.668, 8.705], [7.25, 0.912, 10.654], [2.048, 1.048, 11.772], [8.622, 8.436, 7.917], [3.619, 1.0, 11.5], [7.13, 6.854, 9.437], [3.804, 1.223, 9.912], [5.855, 4.345, 11.655], [9.582, 4.357, 9.161], [0.354, 4.46, 6.93], [9.136, 9.422, 13.805], [4.675, 0.869, 5.445], [4.265, 4.461, 6.614], [0.113, 2.618, 10.793], [3.661, 10.243, 6.05], [2.645, 5.895, 9.424], [8.454, 5.859, 7.336], [4.377, 7.817, 13.116], [5.608, 1.663, 7.782], [8.121, 2.09, 9.864], [6.298, 7.531, 7.033], [2.108, 3.554, 19.682], [6.755, 1.404, 24.537], [7.672, 2.009, 17.484], [5.317, 1.403, 23.011], [6.583, 1.196, 18.935], [10.572, 4.898, 23.007], [6.429, 10.152, 22.724], [9.2, 4.897, 24.475], [3.903, 6.658, 22.532], [10.567, 1.403, 23.008], [9.45, 6.86, 15.775], [5.314, 8.404, 23.017], [3.901, 10.156, 22.528], [7.902, 10.152, 24.109], [9.161, 3.143, 22.524], [3.679, 6.767, 20.412], [7.905, 6.651, 24.109], [7.905, 3.148, 24.107], [10.631, 10.164, 18.887], [1.662, 5.012, 17.26], [3.943, 8.408, 24.489], [10.626, 5.215, 15.937], [4.774, 2.506, 18.411], [9.155, 6.653, 22.524], [3.918, 10.177, 20.468], [8.999, 10.288, 20.381], [1.503, 8.403, 24.536], [10.229, 5.231, 20.558], [2.652, 6.653, 24.113], [1.056, 1.45, 19.233], [6.438, 3.151, 22.716], [10.47, 1.198, 20.906], [2.587, 8.729, 20.126], [3.958, 3.006, 20.296], [1.188, 3.151, 22.716], [6.76, 4.899, 24.537], [0.905, 8.32, 19.027], [10.209, 1.165, 12.927], [9.552, 7.524, 18.629], [2.654, 3.151, 24.11], [10.417, 2.908, 18.528], [10.349, 8.334, 20.89], [1.181, 6.653, 22.723], [5.068, 8.329, 20.868], [1.179, 10.154, 22.722], [8.858, 6.92, 20.486], [2.65, 10.154, 24.113], [9.195, 8.403, 24.479], [1.988, 6.338, 19.375], [6.366, 8.436, 19.144], [3.945, 1.403, 24.485], [3.91, 3.149, 22.528], [8.164, 6.496, 17.361], [6.43, 6.654, 22.725], [1.508, 4.9, 24.536], [10.566, 8.404, 23.009], [5.321, 4.9, 23.012], [6.208, 6.529, 14.653], [2.364, 1.331, 17.62], [7.722, 8.562, 20.737], [9.151, 10.154, 22.522], [4.562, 4.925, 20.706], [5.198, 1.434, 20.838], [6.755, 8.402, 24.539], [2.717, 1.242, 20.375], [7.292, 6.501, 19.233], [1.502, 1.406, 24.538], [7.814, 1.346, 20.401], [3.111, 6.562, 17.246], [7.662, 9.963, 18.693], [3.949, 4.902, 24.481], [9.195, 1.398, 24.482], [1.404, 3.259, 13.022], [10.025, 0.469, 16.27], [5.95, 4.654, 15.429], [5.132, 10.103, 18.878], [3.794, 2.002, 16.66], [1.5, 7.886, 17.167], [6.156, 9.506, 14.371], [7.197, 4.849, 16.748], [7.899, 1.492, 14.708], [0.629, 4.589, 19.006], [5.384, 2.867, 15.397], [1.94, 6.68, 12.071], [4.455, 0.541, 15.935], [4.498, 7.112, 18.612], [9.689, 5.162, 17.754], [5.935, 1.134, 13.94], [6.701, 7.988, 17.01], [1.509, 8.329, 14.235], [1.767, 5.37, 14.598], [2.609, 7.06, 13.594], [9.899, 3.504, 15.502], [4.207, 2.204, 12.5], [7.114, 4.284, 13.866], [8.938, 1.917, 16.089], [10.351, 8.944, 15.447], [5.627, 8.101, 15.342]]}, "notes_on_the_results": {"known_limit": "Where our DFT code holds a lanthanide's 4f shell in the core, it uses pslibrary's PAW files with an added f projector. That projector was set by agreement with VASP, so a repeat in VASP isn't wholly independent. "}, "run_times": ["melt and quench of 2 cells with the learned potential PET-MAD, 64 runs (170 atoms): 2,602 to 6,623 s each on 4 vCPUs (AMD EPYC, Intel Xeon).", "r²SCAN relaxation in our DFT code, 128 runs (170 atoms): 112 to 731 s each on 16 vCPUs (AMD EPYC, Intel Xeon).", "HSE06 single point in our DFT code, 4 runs (170 atoms): 587 to 910 s each on 16 vCPUs (AMD EPYC, Intel Xeon)."]}